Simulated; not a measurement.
{"formula": "V4Cr", "space_group": "R-3m", "property": "magnetic ground state among collinear orders", "method": {"name": "r²SCAN", "program": "dft", "known_error": "On metals of V to Ni other than oxides and halides in our tests, it told rightly whether a magnet has a net moment or is an antiferromagnet in 82 of 96, made strong magnets' net moments 14% too large on average, and gave moments to 13 of 22 that have no magnetic order. Its competing phases and elements may have used one too. Put on one zero, their energies agreed within 0.13 meV per atom in nine of ten, but about one magnetic run in fifty ended in another state."}, "notes": ["The moments are spins alone, and a site's is that within a sphere whose radius is about 0.4 of its atom's shortest bond.", "A label such as V1 counts that element's sites, in the structure's order.", "Moments that are too large can reverse the polarisation's sign, as they do in iron.", "r²SCAN puts the magnetic metals Cr, Fe and Co too low in energy beside many of their compounds, so one that has been made can seem unstable, most of all where that element is among its competing phases.", "In our tests r²SCAN made most magnetic metals' net moments too large, a few by over half. A weak moment can be several times too large, and even a large one may not be real."], "caution": "Some of these results are doubtful; see the notes after them.", "values": {"magnetic_order": "ferrimagnetic", "kind_of_order_is_decided_in_this_method": false, "net_moment_μB_per_formula_unit": 1.42, "magnetisation_T": 0.26, "site_moments_μB": {"V1": 0.4, "V2": 0.52, "Cr": -0.74}, "spin_polarisation_at_fermi_level_percent": -8, "list_of_orders": [{"order": "the ground state's order (spins opposed in all of the Cr–V1 pairs at 2.46 Å and none of the V1–V1 pairs at 2.52 Å)", "energy_meV_per_magnetic_atom": 0}, {"order": "no moments", "energy_meV_per_magnetic_atom": 3.6}, {"order": "spins opposed in all of the Cr–V1 pairs at 2.46 Å and 1/3 of the V1–V1 pairs at 2.52 Å (0.3 μB on V and 0.5 μB on Cr)", "energy_meV_per_magnetic_atom": 3.7}]}, "structure": {"cell": {"a": 4.199, "c": 12.702}, "sites": [["V", "6c", 0, 0, 0.1937], ["V", "6c", 0, 0, 0.398], ["Cr", "3a", 0, 0, 0]], "relaxed_in": "r²SCAN", "starting_structure": "a guess, made by putting other elements into another crystal's structure, and relaxing or resizing it with learned potentials"}, "ground_state": {"method": "r²SCAN", "program": "dft", "energy_above_hull_meV_per_atom": 17}, "notes_on_the_results": {"notes": ["By their coarse meshes of k-points, the list's energies can be several meV off.", "The polarisation is averaged over about 0.1 eV, and is negative since it favours the minority spin.", "The magnetic order is undecided, since the lowest states are too close to rank with confidence. One of them has no moments, and the values are for another. Spins are opposed in all of the Cr–V1 pairs at 2.46 Å and in none of the V1–V1 pairs at 2.52 Å. DFT often gives a metal weak moments that the real one lacks, so this one's may not be real.", "This is the lowest state found from 28 collinear starts. The list's distances and energies, per V or Cr atom, are from rougher runs with fewer k-points, on the structure relaxed from parallel spins. Some spins of a parallel start turned over by themselves, so there is no relaxed parallel state to compare with. The list leaves out further states, from +4.2 up."]}}